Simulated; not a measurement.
{"formula": "MgCoCr4O8", "space_group": "I-4m2", "property": "orbital make-up of the electronic states", "method": {"name": "r²SCAN+U (U = 2.3 eV on Co and 1 eV on Cr), with Löwdin's projections of the states", "program": "our DFT code", "known_error": "In our tests on eleven compounds of Cr to Ni, VASP's U, which acts on other orbitals than our DFT code's, gave the d states 1 to 9 points more of the valence edge, in one made the lowest empty state another band's, and moved the d states' centre up by up to 0.4 eV and the anion's p down by up to 0.6 in the five where those were compared, while another choice of orbitals often changes a share by 10 to 60% of itself."}, "notes": ["Our DFT code projects the states on free atoms' orbitals, made orthogonal by Löwdin's method, and our own script averages over energy, so counts and shares are approximate.", "A shell's centre is the mean energy of the middle 80% of its filled states, over all its element's atoms, and its marks are the means around their 10% and 90% points. Its count includes its share of the bonds, so a formally empty shell has one too.", "What a shell has below the lowest energy that is counted, as in the 2s bands of N, O and F, is left out, so its count can be short.", "Energies are from the valence-band top, and states are counted down to −12 eV. A shell may have gaps between its marks, so its centre is a mean and needn't be a level. Weight in a distant band can pull a mark far out, and the centre too.", "The U lowers the filled states of the shell that it acts on and raises the empty ones, so these figures depend on its size.", "The shares of the highest filled and the lowest empty state are means over any states that are degenerate with them. Those within 0.3 eV can differ, since a flatter band nearby can outweigh that state.", "The rest of the states lies in shells that aren't named, such as most elements' outer s, or in no orbital, as between the atoms. Most metals' empty p shells aren't projected on, so their neighbours' counts and shares take in part of that weight.", "The remaining notes are on the crystal's structure and ground state.", "In our tests on oxides, the gap in r²SCAN with a U missed measured ones by 0.5 eV on average, and was about as often too wide as too narrow.", "r²SCAN+U can choose the wrong magnetic order, or give one to a crystal that really has none."], "caution": "The crystal's structure or ground state is in some doubt; see the notes after the results.", "values": {"filled_shells": {"Co 3d": {"electrons_per_atom": 7.2, "centre_eV": -2.86, "lower_mark_eV": -5.6, "upper_mark_eV": -0.7}, "Cr 3d": {"electrons_per_atom": 4.1, "centre_eV": -2.2, "lower_mark_eV": -5.5, "upper_mark_eV": -0.3}, "O 2p": {"electrons_per_atom": 5.1, "centre_eV": -3.73, "lower_mark_eV": -5.6, "upper_mark_eV": -1.4}}, "shares_within_0.3_eV_of_the_valence_band_top_percent": {"Cr 3d": 56, "O 2p": 31, "Co 3d": 9, "the rest": 4}, "shares_within_0.3_eV_of_the_conduction_band_bottom_percent": {"Cr 3d": 44, "Co 3d": 36, "O 2p": 8, "the rest": 11}, "shares_of_the_highest_filled_state_percent": {"Cr 3d": 57, "O 2p": 36, "Co 3d": 2, "the rest": 5}, "shares_of_the_lowest_empty_state_percent": {"Cr 3d": 47, "Co 3d": 32, "O 2p": 7, "the rest": 14}}, "structure": {"cell": {"a": 5.915, "c": 8.311}, "sites": [["Mg", "2a", 0, 0, 0], ["Co", "2c", 0, 0.5, 0.25], ["Cr", "8i", 0.2504, 0, 0.3743], ["O", "8i", 0.2263, 0, 0.6139], ["O", "8i", 0.2734, 0, 0.1347]], "relaxed_in": "r²SCAN+U (U = 2.3 eV on Co and 1 eV on Cr)", "starting_structure": "a calculated one from the Open Quantum Materials Database"}, "ground_state": {"method": "r²SCAN+U", "program": "our DFT code", "energy_above_hull_meV_per_atom": 1, "magnetic_order": "antiferromagnetic"}, "notes_on_the_results": {"notes": ["The remaining notes are on the crystal's structure and ground state.", "The crystal's structure is within 0.1 Å of space group F-43m.", "In rougher runs, whose k-points may differ, another magnetic order has nearly the lowest one's energy, and a gap in r²SCAN+U that is about 0.3 eV narrower.", "In its magnetic order, a distortion strains the crystal by up to 0.4% and shifts atoms by up to 0.01 Å, which is averaged out in the structure that is given.", "The electrons with a U may settle in several states, and this is the lowest that a search found in this cell."]}, "run_times": {"this_property": ["Our DFT code, r²SCAN+U single point with density of states (28 atoms, 75 k-points, 726-point k-mesh for the density of states, spin-polarised): 4.5 min on 16 vCPUs (AMD EPYC)."]}}